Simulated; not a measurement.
{"formula": "Cu6Zn6Sn", "space_group": "Immm", "property": "Bader charges", "method": {"name": "r²SCAN, with Bader's analysis of the density", "program": "our DFT code", "known_error": "In our tests on over 100 crystals, our DFT code's and VASP's mean charges of an element differed by 0.01 e in the median, and by about 0.3 e at most, in perchlorates, where our DFT code's match a calculation with all the electrons."}, "notes": ["Sites are numbered by element in the order of the structure's list, and are given only where an element's atoms differ by 0.05 e or more.", "A Bader charge is not an oxidation state: in a salt it's usually smaller, and in an alloy it also counts how the atoms share the space.", "Our own script averages the atoms' charges, and gives any maximum of the density on a bond between two like atoms of a non-metal or metalloid to those atoms.", "Electrons between the atoms, as in an electride, count as an atom's unless the density has a maximum there.", "The values leave out spin–orbit coupling.", "The remaining notes are on the crystal's structure and ground state.", "r²SCAN puts grey tin, the reference for Sn, about 0.1 eV per atom too far below white tin, the metal (against the real difference in Mehl et al., arXiv:2010.07168). So a metal's formation energy can be about 0.1 eV too high for each Sn atom, as our fit to measured intermetallics also finds, with a wide scatter. That changes its energy above the hull only where elemental Sn is a competing phase."], "values": {"mean_charges_e": {"Cu": -0.19, "Zn": 0.15, "Sn": 0.21}, "charges_of_unlike_sites_e": {"Cu1": -0.15, "Cu2": -0.21, "Zn1": 0.17, "Zn2": 0.12, "Zn3": 0.17}, "mean_basin_volumes_Å3": {"Cu": 12.8, "Zn": 13.5, "Sn": 21.7}}, "structure": {"cell": {"a": 4.92, "b": 8.452, "c": 8.627}, "sites": [["Cu", "4g", 0, 0.2317, 0], ["Cu", "8k", 0.25, 0.25, 0.25], ["Zn", "4h", 0, 0.1556, 0.5], ["Zn", "4i", 0, 0, 0.2058], ["Zn", "4j", 0.5, 0, 0.3512], ["Sn", "2b", 0, 0.5, 0.5]], "relaxed_in": "r²SCAN", "starting_structure": "a calculated one from the Alexandria database"}, "ground_state": {"method": "r²SCAN", "program": "our DFT code", "energy_above_hull_meV_per_atom": 77, "magnetic_order": "none"}, "run_times": {"this_property": ["Our DFT code, r²SCAN single point with Bader charges (13 atoms, 500 k-points): 11 s on 16 vCPUs (AMD EPYC)."]}}